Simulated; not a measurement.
{"material": "amorphous SiO₂/largely crystalline HfO₂ with an oxide layer of 50% Ho and 50% W", "family": "dipole layers between amorphous silica and largely crystalline hafnia", "design": {"dopant": "W", "codopant": "Ho", "share": 50}, "added_cations_1e14_per_cm2": {"Ho": 3.63, "W": 3.63}, "method": "Learned potentials made this structure. NEP89 quenched the two films, and PET-MAD relaxed them, and then, with every mass set to 25 u, melted the middle of the stack at 5000 K, held it at 3200 K for 4.5 ps, cooled it to 1400 K in 9 ps and then to 100 K, and relaxed it. r²SCAN in our DFT code at 500 eV (PAW, Γ point, dipole correction) then relaxed it for up to 12 steps, towards 0.12 eV/Å. Atoms tagged 0 stayed where the potentials put them, and those tagged 2 moved as one body. The undoped stacks' and crystalline oxides' values were calculated beforehand in our DFT code, with the same PAW files. A threshold shift is the vacuum step of a blank, which is the same stack with a layer of HfO₂, less this stack's. The learned potential is poor for open 4f shells, so it melted Y in place of Ho, and only the DFT relaxation tells the two apart. There Ho is trivalent, with its 4f electrons held in the core, so their levels are left out of the gap.", "check_against_measurements": "This method missed its check: for six elements, differences between mean shifts were 0.32 V off, where 0.25 was allowed and predicting no change gives 0.44. That supports a large change's direction, and not its size. The other quantities are unchecked. No measured shift was compared for Ho. No measured shift was compared for W.", "limits": "There is no silicon channel, gate metal or fixed charge, and the layer was put at the interface by hand. The potentials have no explicit long-range electrostatics. PET-MAD's energies favour large dipoles more than r²SCAN's do, so it probably exaggerates differences between layers. The slab's free faces can set its gap. The melt's height is fixed by an assumed volume for each oxide, which the added thickness mostly repeats.", "note": "This is one small glass. Its step scatters from glass to glass by 0.6 to 1.2 V, depending on the layer, so only the mean of many is a prediction. A state's shares are as our DFT code divides it among the atoms, and another division would give other shares.", "caution": "Some of these results are doubtful; see the notes after them.", "zero_of_the_shifts": "The blank only adds HfO₂ to HfO₂, which should shift nothing, yet its vacuum step lies 0.26 ± 0.05 V from that of the stack with no layer, for an unknown cause. So the zero of these shifts is unsure by about that much, and those from the blank were mostly more negative than the measured ones. This layer's mean shift is negative from the blank and positive from the stack with no layer, so the calculation doesn't show which way it moves a threshold.", "threshold_shift_of_all_cells_V": {"mean": -0.226, "standard_error": 0.082, "cells": 126, "mean_from_the_stack_with_no_layer": 0.037}, "r2SCAN": {"vacuum_step_hafnia_less_silica_eV": -1.679, "slab_gap_eV": 2.963, "highest_filled_state_shares": {"O": 0.93, "Si": 0.07, "Hf": 0.0, "W": 0.0, "Ho": 0.0}, "lowest_empty_state_shares": {"O": 0.39, "Si": 0.0, "Hf": 0.02, "W": 0.57, "Ho": 0.02}, "threshold_shift_V": 0.218, "largest_force_left_eV_per_angstrom": 0.079, "dopants": {"Ho": {"effective_coordination_number": 5.24, "oxygen_bond_angstrom": 2.255, "share_of_its_oxygens_on_Si": 0.0, "share_of_its_oxygens_on_Hf": 0.48}, "W": {"effective_coordination_number": 4.46, "oxygen_bond_angstrom": 1.84, "share_of_its_oxygens_on_Si": 0.11, "share_of_its_oxygens_on_Hf": 0.26}}, "Si_O_Si_bridges": 46, "oxygens_on_one_Si": 3, "O_O_bonds": 0}, "structure_from_the_learned_potentials": {"cell_angstrom": [10.5, 10.5, 30.0], "elements": "O Si O O O O O O O O O O O Si Si Si O O Si Si O O O O Si Si O Si Si O Si O Si O O O O Si O Si Si O O O Si O O O O O Si O O O O O O O Si O Si O Si O O Si Si Si Si O O O Hf O O Hf Hf O O O O O O O O O O O O Hf O O O Hf O Hf O O O O O O Hf O Hf O O Hf Hf Hf O O Hf O O O Hf Hf O O O O Hf O Hf Hf O Hf O Hf O Hf O O Hf Hf O O O Hf O O O Hf O W O O O O O O O Ho O O O O O O W W Ho Ho O O Ho O O W", "tags": "01100111000100001100110111110001100100111000001010010110000111100011001111121122222111212221111211212221112211212222112211212122112221122211121211111111111111111111111111", "positions_angstrom": [[9.02, 7.674, 6.066], [8.501, 7.276, 12.064], [3.387, 7.382, 10.634], [6.569, 7.898, 8.676], [5.704, 0.952, 7.718], [9.725, 0.079, 11.886], [7.449, 6.15, 12.537], [2.604, 1.506, 9.954], [7.184, 9.766, 6.129], [5.627, 4.313, 5.5], [6.888, 3.154, 7.385], [1.257, 3.138, 11.402], [9.786, 10.264, 6.026], [10.114, 6.482, 6.404], [3.222, 9.884, 6.347], [6.782, 3.162, 5.757], [9.913, 6.705, 12.607], [10.492, 5.475, 17.018], [4.653, 4.762, 6.766], [9.652, 3.538, 6.041], [5.838, 6.113, 10.436], [0.82, 7.254, 10.52], [3.261, 10.345, 7.899], [5.47, 2.76, 9.801], [6.048, 5.651, 11.976], [2.11, 7.849, 9.727], [1.912, 9.462, 9.766], [0.858, 7.245, 12.143], [9.175, 4.836, 8.663], [6.327, 1.685, 5.266], [5.993, 0.391, 6.194], [7.555, 9.941, 10.464], [0.537, 10.276, 12.82], [0.166, 2.249, 5.899], [3.303, 5.57, 6.342], [2.064, 6.224, 12.553], [5.41, 5.811, 7.732], [2.508, 6.942, 6.759], [7.285, 0.599, 12.985], [4.74, 3.432, 11.109], [7.837, 8.695, 9.42], [2.224, 7.022, 8.351], [3.272, 8.268, 6.266], [9.987, 6.098, 7.996], [8.67, 9.215, 6.557], [1.891, 0.118, 5.725], [8.499, 7.581, 10.451], [4.352, 3.371, 7.603], [0.171, 0.084, 14.35], [10.084, 5.055, 5.594], [0.534, 0.724, 6.429], [9.824, 4.368, 10.099], [1.067, 7.062, 6.047], [1.756, 0.759, 12.396], [5.962, 4.017, 12.031], [8.748, 9.251, 8.178], [8.274, 3.358, 5.185], [9.363, 3.619, 7.624], [5.638, 2.512, 8.191], [3.851, 2.365, 11.964], [8.147, 10.149, 11.988], [3.671, 4.688, 10.927], [0.87, 3.892, 10.033], [4.597, 10.316, 5.626], [0.81, 0.624, 8.058], [6.348, 6.304, 8.932], [2.364, 1.925, 11.504], [3.457, 6.148, 11.691], [2.168, 0.381, 8.948], [7.698, 5.417, 8.927], [8.135, 8.695, 12.759], [1.679, 4.04, 8.761], [0.203, 7.65, 19.574], [5.428, 6.929, 19.42], [7.239, 0.941, 20.899], [1.995, 0.793, 24.382], [2.138, 10.312, 20.587], [0.189, 6.186, 20.963], [3.744, 7.192, 24.814], [3.744, 9.999, 24.755], [7.243, 10.001, 24.762], [7.246, 1.942, 24.813], [3.744, 4.75, 24.76], [0.313, 0.873, 20.618], [7.317, 3.611, 21.125], [1.974, 3.65, 19.298], [8.984, 4.796, 22.806], [2.447, 1.043, 18.922], [8.993, 7.518, 22.999], [8.993, 0.796, 24.385], [5.493, 10.044, 22.801], [3.872, 8.95, 20.741], [3.546, 6.245, 20.846], [5.584, 10.287, 20.547], [0.16, 8.886, 21.19], [1.994, 6.044, 24.387], [9.084, 8.909, 19.148], [4.053, 5.61, 17.417], [8.983, 10.045, 22.801], [1.058, 8.747, 12.709], [7.242, 4.752, 24.768], [5.493, 4.796, 22.805], [5.495, 0.794, 24.386], [5.462, 3.943, 19.304], [5.358, 5.323, 20.787], [6.489, 9.39, 18.828], [3.744, 1.94, 24.812], [0.245, 3.38, 23.287], [0.084, 2.41, 19.275], [1.927, 5.084, 20.75], [1.992, 4.792, 22.804], [1.769, 8.853, 19.219], [3.746, 8.63, 23.284], [1.995, 2.265, 22.995], [5.494, 7.517, 23.001], [1.992, 10.04, 22.799], [3.538, 7.664, 18.994], [8.947, 4.97, 20.708], [0.242, 10.0, 24.752], [0.245, 7.192, 24.812], [3.835, 0.974, 21.034], [2.129, 1.254, 15.745], [0.245, 8.629, 23.283], [8.346, 4.926, 15.51], [7.244, 3.385, 23.29], [9.002, 10.325, 20.658], [7.246, 7.194, 24.815], [3.745, 3.381, 23.286], [0.158, 3.617, 21.095], [7.219, 2.455, 19.411], [0.246, 1.941, 24.811], [8.993, 6.046, 24.39], [5.497, 2.268, 23.001], [5.418, 1.284, 19.048], [7.284, 7.644, 19.548], [5.495, 6.045, 24.39], [8.994, 2.269, 22.998], [0.243, 4.75, 24.758], [7.267, 8.868, 21.174], [3.798, 2.457, 19.609], [3.726, 3.741, 21.198], [1.994, 7.514, 22.997], [10.187, 0.056, 16.958], [7.244, 8.634, 23.287], [8.964, 6.396, 19.02], [5.404, 4.34, 17.185], [5.139, 9.403, 13.315], [8.967, 3.704, 19.11], [6.826, 2.951, 17.364], [5.057, 0.916, 15.218], [6.894, 5.584, 17.598], [9.795, 2.532, 15.066], [8.838, 1.185, 19.003], [1.981, 4.532, 17.346], [7.262, 6.159, 20.981], [5.606, 4.176, 15.454], [0.59, 2.636, 17.333], [3.879, 8.966, 17.615], [7.706, 0.757, 15.622], [1.81, 6.318, 18.894], [6.161, 10.231, 14.419], [8.727, 5.881, 16.94], [7.552, 2.795, 15.218], [3.785, 0.516, 17.011], [6.511, 8.981, 15.641], [4.731, 6.265, 12.7], [8.034, 9.803, 17.122], [8.671, 7.59, 16.547], [3.948, 3.012, 17.435], [0.334, 1.273, 15.841]]}, "structure_after_r2SCAN": {"cell_angstrom": [10.5, 10.5, 30.0], "elements": "O Si O O O O O O O O O O O Si Si Si O O Si Si O O O O Si Si O Si Si O Si O Si O O O O Si O Si Si O O O Si O O O O O Si O O O O O O O Si O Si O Si O O Si Si Si Si O O O Hf O O Hf Hf O O O O O O O O O O O O Hf O O O Hf O Hf O O O O O O Hf O Hf O O Hf Hf Hf O O Hf O O O Hf Hf O O O O Hf O Hf Hf O Hf O Hf O Hf O O Hf Hf O O O Hf O O O Hf O W O O O O O O O Ho O O O O O O W W Ho Ho O O Ho O O W", "tags": "01100111000100001100110111110001100100111000001010010110000111100011001111121122222111212221111211212221112211212222112211212122112221122211121211111111111111111111111111", "positions_angstrom": [[9.02, 7.674, 6.066], [8.458, 7.372, 12.065], [3.344, 7.384, 10.651], [6.569, 7.898, 8.676], [5.704, 0.952, 7.718], [9.782, 0.094, 11.654], [7.363, 6.304, 12.569], [2.63, 1.524, 9.922], [7.184, 9.766, 6.129], [5.627, 4.313, 5.5], [6.888, 3.154, 7.385], [1.273, 3.124, 11.403], [9.786, 10.264, 6.026], [10.114, 6.482, 6.404], [3.222, 9.884, 6.347], [6.782, 3.162, 5.757], [9.855, 6.748, 12.589], [10.408, 5.586, 16.63], [4.653, 4.762, 6.766], [9.652, 3.538, 6.041], [5.819, 6.13, 10.433], [0.787, 7.24, 10.481], [3.261, 10.345, 7.899], [5.494, 2.792, 9.802], [6.006, 5.718, 11.986], [2.089, 7.853, 9.719], [1.904, 9.465, 9.764], [0.808, 7.239, 12.1], [9.175, 4.836, 8.663], [6.327, 1.685, 5.266], [5.993, 0.391, 6.194], [7.521, 9.989, 10.375], [0.532, 10.274, 12.671], [0.166, 2.249, 5.899], [3.303, 5.57, 6.342], [1.997, 6.196, 12.532], [5.41, 5.811, 7.732], [2.508, 6.942, 6.759], [7.349, 0.77, 12.783], [4.76, 3.458, 11.108], [7.818, 8.71, 9.397], [2.224, 7.022, 8.351], [3.272, 8.268, 6.266], [9.987, 6.098, 7.996], [8.67, 9.215, 6.557], [1.891, 0.118, 5.725], [8.47, 7.618, 10.45], [4.352, 3.371, 7.603], [0.033, 0.099, 14.151], [10.084, 5.055, 5.594], [0.534, 0.724, 6.429], [9.818, 4.358, 10.101], [1.067, 7.062, 6.047], [1.799, 0.721, 12.32], [5.973, 4.071, 12.044], [8.748, 9.251, 8.178], [8.274, 3.358, 5.185], [9.363, 3.619, 7.624], [5.638, 2.512, 8.191], [3.881, 2.373, 11.949], [8.191, 10.251, 11.845], [3.669, 4.693, 10.936], [0.86, 3.881, 10.042], [4.597, 10.316, 5.626], [0.81, 0.624, 8.058], [6.348, 6.304, 8.932], [2.401, 1.923, 11.476], [3.409, 6.144, 11.69], [2.168, 0.381, 8.948], [7.698, 5.417, 8.927], [8.174, 8.838, 12.706], [1.686, 4.069, 8.788], [0.094, 7.749, 19.174], [5.302, 7.075, 19.054], [7.086, 1.038, 20.482], [1.875, 0.888, 23.961], [2.02, 10.421, 20.178], [0.07, 6.28, 20.556], [3.624, 7.286, 24.393], [3.624, 10.093, 24.333], [7.122, 10.095, 24.341], [7.126, 2.037, 24.392], [3.624, 4.844, 24.338], [0.187, 0.959, 20.22], [7.213, 3.7, 20.702], [1.869, 3.781, 18.877], [8.864, 4.891, 22.385], [2.271, 1.194, 18.531], [8.873, 7.612, 22.577], [8.873, 0.89, 23.963], [5.373, 10.139, 22.38], [3.754, 9.056, 20.353], [3.42, 6.36, 20.445], [5.457, 10.378, 20.106], [0.025, 8.977, 20.778], [1.874, 6.138, 23.966], [8.982, 9.001, 18.738], [3.961, 5.77, 17.052], [8.863, 10.139, 22.379], [1.052, 8.741, 12.636], [7.122, 4.846, 24.347], [5.373, 4.89, 22.384], [5.375, 0.889, 23.965], [5.345, 4.06, 18.907], [5.237, 5.446, 20.384], [6.423, 9.504, 18.402], [3.624, 2.034, 24.391], [0.125, 3.475, 22.865], [-0.001, 2.493, 18.876], [1.814, 5.198, 20.335], [1.872, 4.886, 22.383], [1.658, 8.948, 18.838], [3.626, 8.724, 22.862], [1.875, 2.36, 22.574], [5.374, 7.611, 22.58], [1.872, 10.135, 22.378], [3.423, 7.77, 18.573], [8.835, 5.053, 20.287], [0.122, 10.094, 24.331], [0.125, 7.286, 24.391], [3.717, 1.088, 20.606], [2.029, 1.385, 15.368], [0.125, 8.723, 22.861], [8.24, 4.999, 15.166], [7.124, 3.48, 22.868], [8.863, 10.417, 20.246], [7.126, 7.288, 24.394], [3.625, 3.475, 22.865], [0.052, 3.702, 20.669], [7.103, 2.551, 18.99], [0.126, 2.035, 24.39], [8.873, 6.14, 23.968], [5.376, 2.362, 22.579], [5.274, 1.384, 18.602], [7.17, 7.726, 19.119], [5.375, 6.139, 23.969], [8.874, 2.363, 22.577], [0.123, 4.844, 24.336], [7.146, 8.959, 20.748], [3.673, 2.581, 19.198], [3.607, 3.854, 20.784], [1.874, 7.609, 22.576], [10.101, 0.254, 16.704], [7.124, 8.729, 22.865], [8.87, 6.478, 18.615], [5.306, 4.489, 16.798], [5.28, 9.488, 12.867], [8.866, 3.797, 18.682], [6.706, 3.097, 16.958], [4.894, 0.914, 14.826], [6.796, 5.723, 17.249], [9.656, 2.587, 14.673], [8.712, 1.286, 18.626], [1.898, 4.693, 16.945], [7.158, 6.252, 20.554], [5.515, 4.333, 15.069], [0.491, 2.813, 16.933], [3.774, 9.146, 17.278], [7.521, 0.894, 15.375], [1.697, 6.422, 18.479], [6.135, 10.318, 14.109], [8.649, 5.985, 16.57], [7.45, 2.909, 14.809], [3.687, 0.675, 16.634], [6.468, 9.049, 15.307], [4.669, 6.289, 12.705], [7.984, 9.881, 16.764], [8.625, 7.696, 16.165], [3.843, 3.162, 17.029], [0.236, 1.421, 15.532]]}, "notes_on_the_results": {"known_limit": "Where our DFT code holds a lanthanide's 4f shell in the core, it uses pslibrary's PAW files with an added f projector. That projector was set by agreement with VASP, so a repeat in VASP isn't wholly independent. "}, "run_times": ["melt and quench of 2 cells with the learned potential PET-MAD, 64 runs (170 atoms): 2,266 to 6,085 s each on 4 vCPUs (AMD EPYC, Intel Xeon).", "r²SCAN relaxation in our DFT code, 127 runs (170 atoms): 151 to 2,371 s each on 16 vCPUs (AMD EPYC, Intel Xeon).", "HSE06 single point in our DFT code, 4 runs (170 atoms): 523 to 592 s each on 16 vCPUs (AMD EPYC)."]}